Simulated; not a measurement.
{"formula": "Tl2Au2P2Se6", "space_group": "C2/m", "property": "Seebeck coefficient against doping and temperature", "of": {"carriers": "electrons"}, "method": {"name": "Boltzmann equation at a constant relaxation time, on r²SCAN's bands with spin–orbit coupling and without rVV10", "program": "The DFT code and BoltzTraP2 26.3.1", "known_error": "In our only tests with gaps over 1 eV in r²SCAN, on three oxides and TiCoSb, whose gaps reach 2.2 eV, it fell short of all 14 measured coefficients, typically by a third."}, "notes": ["BoltzTraP2 interpolated the bands from 469 k-points that symmetry leaves distinct, and misses further points near the edges by about 2 meV.", "Each mass is that of one parabolic band with as many electrons and the same conductivity or Seebeck coefficient. Those are of the electrons alone, and count the undoped crystal's own among them.", "The values without an axis are for grains of all orientations side by side. In so low a symmetry the axes are the conductivity's principal ones, which are found anew at each doping and temperature.", "While one sign of carrier conducts, the coefficient depends on how the relaxation time changes with energy, and not on its length. The second set of values has scattering in proportion to the density of states, which in doped crystals missed measurements by more, nearly always falling short, and sometimes had the wrong sign.", "Doping only moves the Fermi level in the static crystal's bands, which is crude at 10²¹ per cm³. Phonon drag and polarons are left out, and whether the crystal can be so doped or so heated isn't calculated.", "The remaining notes are on the crystal's structure and ground state.", "Without spin–orbit coupling, a narrow gap in r²SCAN+rVV10 of a compound of Sb, Te, Hg or Tl can be too wide as well as too narrow."], "caution": "Some of these results are doubtful; see the notes after them.", "values": {"net_doping_per_cm3": [1e+18, 1e+19, 1e+20, 1e+21], "seebeck_coefficient_microvolt_per_K": {"300 K": [-414, -226, -101, -28], "600 K": [-540, -346, -177, -59], "900 K": [-601, -416, -231, -86]}, "seebeck_coefficient_with_scattering_by_density_of_states_microvolt_per_K": {"300 K": [-343, -156, -26, -15], "600 K": [-442, -248, -83, -23], "900 K": [-508, -316, -136, -34]}, "seebeck_coefficient_by_axis_microvolt_per_K": {"best conducting": {"300 K": [-414, -226, -101, -33], "600 K": [-544, -350, -183, -64], "900 K": [-609, -424, -240, -89]}, "second": {"300 K": [-406, -218, -94, -22], "600 K": [-523, -329, -171, -55], "900 K": [-589, -407, -227, -88]}, "third": {"300 K": [-422, -238, -111, -16], "600 K": [-552, -356, -167, -44], "900 K": [-594, -406, -212, -71]}}, "conductivity_over_relaxation_time_1e18_per_ohm_m_s": {"300 K": [0.092, 0.91, 7.8, 45], "600 K": [0.077, 0.76, 6.8, 43], "900 K": [0.065, 0.63, 5.9, 41]}, "conductivity_over_relaxation_time_by_axis_1e18_per_ohm_m_s": {"best conducting": {"300 K": [0.14, 1.4, 12, 82], "600 K": [0.12, 1.2, 11, 79], "900 K": [0.11, 1.0, 9.7, 74]}, "second": {"300 K": [0.081, 0.79, 6.1, 31], "600 K": [0.061, 0.6, 5.2, 31], "900 K": [0.048, 0.47, 4.4, 30]}, "third": {"300 K": [0.053, 0.52, 5.2, 21], "600 K": [0.049, 0.49, 4.5, 21], "900 K": [0.042, 0.41, 3.7, 20]}}, "undoped_seebeck_coefficient_microvolt_per_K": {"600 K": -492, "900 K": -361}, "undoped_seebeck_coefficient_with_scattering_by_density_of_states_microvolt_per_K": {"600 K": -831, "900 K": -558}, "undoped_seebeck_coefficient_by_axis_microvolt_per_K": {"best conducting": {"600 K": -486, "900 K": -363}, "second": {"600 K": -399, "900 K": -296}, "third": {"600 K": -635, "900 K": -438}}, "undoped_conductivity_over_relaxation_time_1e18_per_ohm_m_s": {"600 K": 0.00018, "900 K": 0.012}, "undoped_conductivity_over_relaxation_time_by_axis_1e18_per_ohm_m_s": {"best conducting": {"600 K": 0.00028, "900 K": 0.019}, "second": {"600 K": 0.00015, "900 K": 0.0091}, "third": {"600 K": 0.00011, "900 K": 0.0071}}, "undoped_carriers_of_each_sign_per_cm3": {"600 K": 1700000000000000.0, "900 K": 1.4e+17}, "fermi_level_above_the_conduction_band_bottom_eV": {"300 K": [-0.06, 0.01, 0.12, 0.35], "600 K": [-0.18, -0.06, 0.08, 0.34], "900 K": [-0.34, -0.16, 0.03, 0.32]}, "conductivity_mass_in_electron_masses": {"300 K": [0.31, 0.31, 0.36, 0.63], "600 K": [0.37, 0.37, 0.41, 0.65], "900 K": [0.44, 0.44, 0.48, 0.68]}, "seebeck_mass_in_electron_masses": {"300 K": [0.54, 0.56, 0.79, 0.94], "600 K": [0.72, 0.73, 0.84, 0.99], "900 K": [0.84, 0.85, 0.9, 1.0]}, "highest_power_factor_over_relaxation_time_1e10_W_per_m_K2_s": {"300 K": 8.2, "600 K": 23, "900 K": 38}, "doping_at_that_power_factor_per_cm3": {"300 K": 2e+20, "600 K": 2e+20, "900 K": 3e+20}, "seebeck_coefficient_at_that_power_factor_microvolt_per_K": {"300 K": -86, "600 K": -131, "900 K": -149}, "with_a_coefficient_of_at_least_100_microvolt_per_K": {"highest_power_factor_over_relaxation_time_1e10_W_per_m_K2_s": {"300 K": 7.9}, "doping_at_that_power_factor_per_cm3": {"300 K": 1e+20}, "seebeck_coefficient_at_that_power_factor_microvolt_per_K": {"300 K": -101}}, "gap_of_these_bands_eV": 1.1}, "structure": {"cell": {"a": 12.248, "b": 7.163, "c": 8.363, "beta": 121.6}, "sites": [["Tl", "4i", 0.2186, 0, 0.7731], ["Au", "4g", 0, 0.2673, 0], ["P", "4i", 0.4664, 0, 0.3463], ["Se", "4i", 0.2598, 0, 0.1826], ["Se", "8j", 0.0604, 0.2435, 0.3262]], "relaxed_in": "r²SCAN+rVV10", "starting_structure": "a measured one from the Crystallography Open Database"}, "ground_state": {"method": "r²SCAN+rVV10", "program": "dft", "energy_above_hull_meV_per_atom": 0, "magnetic_order": "none"}, "notes_on_the_results": {"notes": ["The undoped crystal's own electrons and holes change the coefficient by 10 μV/K or more up to 10¹⁸ per cm³ at 900 K, and the second set's often at heavier doping and lower temperature too. Those values hang on the gap, and on giving electrons and holes the same relaxation time. r²SCAN usually makes a gap too narrow. HSE06 gives these bands a gap of 1.55 eV.", "The bands have a gap of 1.10 eV, against a gap of 1.14 eV without spin–orbit coupling.", "Within 0.3 eV of their bottom, the conduction bands have minima at a point near k = (0.33, 0, −0.49) (2 valleys) and at the zone-boundary point k = (1, 0, 0) (one valley, 0.11 eV higher). Here k is in the reciprocal axes of the conventional cell. Valleys with a barrier of under 15 meV between them count as one.", "The undoped values hang on the gap, and the coefficient above all on the assumption that electrons and holes have the same relaxation time. At 600 K they hold only for a perfect crystal, since a real one's defects can outnumber so few carriers. At 600 K the coefficient can be tens of μV/K off, since the sums count no state over 18 kT from the Fermi level. At 300 K the gap is too wide for the sums to give them.", "The highest power factor is sought among the dopings of 10¹⁷ to 10²¹ per cm³ that give the coefficient the carriers' own sign, and leave the Fermi level within 0.5 eV of the gap. At 300 K its coefficient is under 100 μV/K in size, so the carriers' own conduction of heat would leave a poor thermoelectric."]}, "run_times": {"this_property": ["r²SCAN single point, 2 runs (12 atoms): 9 s (36 k-points) and 20 s (120 k-points) on 4 vCPUs (AMD EPYC).", "r²SCAN single point with band energies (12 atoms, 36 k-points, bands at 68 k-points): 10 s on 16 vCPUs (AMD EPYC).", "r²SCAN single point with band energies, 2 runs (12 atoms, 36 k-points): 13 s (bands at 15 k-points) and 20 s (bands at 44 k-points) on 4 vCPUs (AMD EPYC).", "r²SCAN+SOC single point with band energies, 5 runs (12 atoms, 36 k-points): from 21 s (bands at 37 k-points) to 62 s (bands at 166 k-points) on 16 vCPUs (AMD EPYC), summing to 3.6 min.", "BoltzTraP2, band interpolation and Boltzmann transport (12 atoms, 9 bands, 469 irreducible k-points): 13 s on 4 vCPUs (Intel Xeon).", "BoltzTraP2, band interpolation and search for valleys (12 atoms, 9 bands, 469 irreducible k-points): 10 s on 4 vCPUs (Intel Xeon).", "Together these used 66 vCPU-minutes."]}}